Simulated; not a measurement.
{"material": "amorphous Al₀.₆Hf₀.₄O₁.₇ on SiGe", "family": "amorphous insulators on silicon, germanium and other cubic channels", "design": {"channel": "SiGe", "host": "Al", "guest": "Hf", "share": 0.4, "nitrogen": 0}, "what": "one periodic stack of amorphous Al₀.₆Hf₀.₄O₁.₇ and SiGe(001), with two interfaces", "formula": "Al30Hf20Ge44O101Si44", "method": "A stack is periodic, with two abrupt interfaces on SiGe(001), and has no native oxide, interlayer, hydrogen or fixed charge. The insulator has just enough extra anions to take the electrons of the faces' cut bonds. The channel is an unstrained, ordered cell of eight atoms, and not a random alloy. The insulator was melted and quenched between the faces by the learned potential PET-MAD, with every mass set to 25 u, under restraints that keep the channel whole, its back bonds free of anions, the anions apart and the film unpolarised. Then r²SCAN relaxed it for up to about eight steps at one k-point, with the channel's inner planes held, and lined up the two sides by the potentials at their atoms. The insulator's edges are medians over 6 cells of the glass alone, which PET-MAD quenched and r²SCAN relaxed. They are from PBE0 with 1/ε∞ of exact exchange, in one snapshot of PET-MAD's zero-point and 300 K vibrations. The channel's edges are HSE06's at r²SCAN's lattice, with the valence edge raised as spin–orbit coupling raises r²SCAN's. The code is our DFT code, but for the channel's lattice and spin–orbit shift and the glass's ε∞, which are VASP's.", "check_against_measurements": {"summary": "This method failed its check, against internal photoemission from one group on 12 channels and photoemission from seven groups on silicon. Between channels, a change in the insulator's conduction edge over the channel's valence edge was 0.68 eV off (root mean square), where 0.5 was allowed and predicting no change gives 0.70. A change of insulator was 0.69 eV off for electrons, against 0.64, and 0.87 for holes, against 0.92. Without silica, both were about twice as far off as predicting no change. Against internal photoemission, the conduction edges of insulators other than silica lay 0.5 eV too low on silicon, on average, and 0.5 eV too high on germanium. Barriers for holes were 0.7 eV too high on average, and Al₂O₃'s and HfO₂'s on silicon 0.9 to 2.3 eV too high. Nine of the alloy channels weren't compared, SiGe among them. The channel's gap, which the barrier for electrons subtracts, is unchecked, as are the density, the permittivity and the bonds.", "properties": {}}, "caveats": ["The potential feels no long-range field, and it sets where the ions near the interface end up, and so the interface's dipole. Melting eight pairs again in r²SCAN moved their mean barriers by up to 0.7 eV, and the standard errors leave that out.", "A stack has a gap if r²SCAN gives it over 0.3 eV at its one k-point. The others are averaged in, and the mean is unsound if they are the majority.", "By our own rule, a cell is partly crystallised if its cations' strongest Bragg peak is over half a perfect crystal's. Glassy ones have 0.15 to 0.4 of it, and some lie between.", "The hybrid's gaps of these glasses can miss those of real films by about 2 eV either way. Silica's is 9.9 eV against a measured 8.9 (Afanas'ev and Stesmans, 2000)."], "this_stack": {"electron_barrier_ev": 2.054, "hole_barrier_ev": 3.879, "r2scan_gap_at_one_k_point_ev": 0.662}, "mean_of_all_stacks": {"electron_barrier_ev": 2.112, "hole_barrier_ev": 3.82, "percent_with_a_gap": 100.0}, "partly_crystallised": false, "strongest_bragg_peak_of_the_cations": 0.297, "mean_atom_of_the_channel_faces": {"bonds_to_insulator_anions": 1.938, "bonds_to_insulator_cations": 0.0, "bonds_along_the_face": 0.0, "share_with_under_four_bonds": 0.062}, "largest_force_left_ev_angstrom": 0.041, "quench_ps": 13.8, "structure_from_learned_potential": {"lattice_angstrom": [[11.106, 0.0, 0.0], [0.0, 11.106, 0.0], [0.0, 0.0, 31.91]], "sites_fractional": [["Si", 0.017, 0.0134, 0.4371], ["Ge", 0.2311, 0.2235, 0.438], ["Si", 0.0264, 0.5217, 0.4381], ["Ge", 0.2409, 0.7381, 0.4329], ["Si", 0.527, 0.0251, 0.4284], ["Ge", 0.748, 0.2251, 0.4282], ["Si", 0.539, 0.5141, 0.4425], ["Ge", 0.7406, 0.736, 0.4336], ["Si", 0.1203, 0.3725, 0.3952], ["Ge", 0.3777, 0.1279, 0.3905], ["Si", 0.1184, 0.8752, 0.3916], ["Ge", 0.3898, 0.6129, 0.3957], ["Si", 0.6261, 0.3766, 0.3932], ["Ge", 0.888, 0.1119, 0.3875], ["Si", 0.6241, 0.8737, 0.3896], ["Ge", 0.8848, 0.6203, 0.3925], ["Si", 0.0049, 0.2511, 0.3483], ["Ge", 0.2469, 0.9999, 0.3487], ["Si", 0.0012, 0.7485, 0.3482], ["Ge", 0.2481, 0.4968, 0.3508], ["Si", 0.5036, 0.254, 0.3486], ["Ge", 0.7481, 0.997, 0.3464], ["Si", 0.5008, 0.7467, 0.349], ["Ge", 0.7495, 0.5011, 0.349], ["Si", 0.1223, 0.125, 0.3045], ["Ge", 0.3778, 0.375, 0.3045], ["Si", 0.1223, 0.625, 0.3045], ["Ge", 0.3778, 0.875, 0.3045], ["Si", 0.6223, 0.125, 0.3045], ["Ge", 0.8778, 0.375, 0.3045], ["Si", 0.6223, 0.625, 0.3045], ["Ge", 0.8778, 0.875, 0.3045], ["Si", 0.0027, 0.0, 0.261], ["Ge", 0.2472, 0.25, 0.261], ["Si", 0.0027, 0.5, 0.261], ["Ge", 0.2472, 0.75, 0.261], ["Si", 0.5027, 0.0, 0.261], ["Ge", 0.7472, 0.25, 0.261], ["Si", 0.5027, 0.5, 0.261], ["Ge", 0.7472, 0.75, 0.261], ["Si", 0.1223, 0.375, 0.2175], ["Ge", 0.3778, 0.125, 0.2175], ["Si", 0.1223, 0.875, 0.2175], ["Ge", 0.3778, 0.625, 0.2175], ["Si", 0.6223, 0.375, 0.2175], ["Ge", 0.8778, 0.125, 0.2175], ["Si", 0.6223, 0.875, 0.2175], ["Ge", 0.8778, 0.625, 0.2175], ["Si", 0.0027, 0.25, 0.174], ["Ge", 0.2472, 0.0, 0.174], ["Si", 0.0027, 0.75, 0.174], ["Ge", 0.2472, 0.5, 0.174], ["Si", 0.5027, 0.25, 0.174], ["Ge", 0.7472, 0.0, 0.174], ["Si", 0.5027, 0.75, 0.174], ["Ge", 0.7472, 0.5, 0.174], ["Si", 0.1223, 0.125, 0.1305], ["Ge", 0.3778, 0.375, 0.1305], ["Si", 0.1223, 0.625, 0.1305], ["Ge", 0.3778, 0.875, 0.1305], ["Si", 0.6223, 0.125, 0.1305], ["Ge", 0.8778, 0.375, 0.1305], ["Si", 0.6223, 0.625, 0.1305], ["Ge", 0.8778, 0.875, 0.1305], ["Si", 0.998, 0.0037, 0.0868], ["Ge", 0.2428, 0.2602, 0.0851], ["Si", 0.0017, 0.5023, 0.0851], ["Ge", 0.2541, 0.7469, 0.0865], ["Si", 0.4966, 0.0065, 0.0885], ["Ge", 0.7522, 0.2521, 0.0844], ["Si", 0.5025, 0.5027, 0.0842], ["Ge", 0.747, 0.7545, 0.0872], ["Si", 0.1159, 0.3815, 0.0368], ["Ge", 0.3879, 0.1437, 0.0455], ["Si", 0.1293, 0.8817, 0.0484], ["Ge", 0.3844, 0.6323, 0.0373], ["Si", 0.6335, 0.3866, 0.0407], ["Ge", 0.8842, 0.1291, 0.0384], ["Si", 0.6182, 0.8853, 0.0466], ["Ge", 0.8913, 0.6458, 0.044], ["Si", 0.0281, 0.2259, 0.9916], ["Ge", 0.2407, 0.0262, 0.0084], ["Si", 0.0332, 0.7572, 0.0005], ["Ge", 0.2253, 0.5336, 0.9925], ["Si", 0.5291, 0.2435, 0.0], ["Ge", 0.7227, 0.0215, 0.0002], ["Si", 0.5321, 0.7535, 0.998], ["Ge", 0.7495, 0.5436, 0.9992], ["O", 0.6191, 0.1382, 0.9834], ["O", 0.3963, 0.0951, 0.887], ["O", 0.6931, 0.0439, 0.7452], ["Al", 0.6299, 0.174, 0.7761], ["Al", 0.2913, 0.5638, 0.7661], ["O", 0.5067, 0.4607, 0.4879], ["Al", 0.9588, 0.314, 0.8964], ["Al", 0.992, 0.4304, 0.6295], ["O", 0.7782, 0.2761, 0.6632], ["Al", 0.0093, 0.5208, 0.5338], ["O", 0.1312, 0.5191, 0.6293], ["Hf", 0.5563, 0.4205, 0.5473], ["O", 0.2968, 0.6709, 0.6521], ["O", 0.6446, 0.5755, 0.5677], ["Al", 0.612, 0.9149, 0.7263], ["Hf", 0.5539, 0.969, 0.5258], ["O", 0.9555, 0.9679, 0.4791], ["O", 0.1909, 0.075, 0.6973], ["Al", 0.8906, 0.2925, 0.7026], ["O", 0.3467, 0.7865, 0.5763], ["O", 0.5637, 0.3713, 0.618], ["O", 0.3083, 0.9552, 0.9662], ["O", 0.8744, 0.5525, 0.8296], ["Al", 0.86, 0.1, 0.8387], ["O", 0.8895, 0.7564, 0.6409], ["Hf", 0.9537, 0.8634, 0.7842], ["O", 0.8234, 0.3904, 0.8809], ["O", 0.1374, 0.1315, 0.9849], ["Al", 0.1764, 0.7965, 0.7429], ["Hf", 0.8246, 0.3552, 0.8165], ["Hf", 0.3649, 0.2209, 0.8423], ["O", 0.7439, 0.9441, 0.9527], ["O", 0.1508, 0.59, 0.5354], ["O", 0.8325, 0.5222, 0.9528], ["Al", 0.362, 0.0356, 0.6826], ["Al", 0.2169, 0.0939, 0.753], ["O", 0.1928, 0.3039, 0.8423], ["O", 0.7304, 0.1376, 0.5908], ["Hf", 0.8629, 0.1298, 0.6288], ["O", 0.4071, 0.4791, 0.738], ["O", 0.8007, 0.7982, 0.7985], ["O", 0.2749, 0.4859, 0.941], ["Hf", 0.5162, 0.7046, 0.5766], ["O", 0.2745, 0.2489, 0.4897], ["Al", 0.8491, 0.8979, 0.5113], ["Al", 0.7003, 0.4074, 0.6455], ["O", 0.0193, 0.3992, 0.5695], ["O", 0.4625, 0.3138, 0.9632], ["O", 0.1433, 0.8462, 0.6918], ["O", 0.5297, 0.8736, 0.7707], ["O", 0.5602, 0.2614, 0.7362], ["O", 0.825, 0.5922, 0.7425], ["O", 0.701, 0.3311, 0.5387], ["Hf", 0.3934, 0.303, 0.7277], ["O", 0.4391, 0.2805, 0.5575], ["O", 0.1799, 0.4981, 0.7997], ["O", 0.4723, 0.9706, 0.4712], ["O", 0.5172, 0.9479, 0.6817], ["Al", 0.1266, 0.769, 0.8759], ["Hf", 0.5797, 0.6967, 0.9068], ["O", 0.3045, 0.7229, 0.7611], ["Al", 0.3635, 0.9424, 0.5872], ["Hf", 0.8629, 0.8612, 0.9174], ["Al", 0.5131, 0.4712, 0.7848], ["O", 0.5912, 0.6214, 0.7596], ["O", 0.5215, 0.5408, 0.919], ["O", 0.7343, 0.1894, 0.8205], ["Al", 0.0696, 0.2546, 0.5827], ["O", 0.9688, 0.4306, 0.6934], ["Al", 0.4336, 0.9956, 0.7861], ["O", 0.7049, 0.7921, 0.7067], ["O", 0.2138, 0.2599, 0.7524], ["O", 0.8297, 0.2347, 0.4746], ["O", 0.5231, 0.9575, 0.5922], ["O", 0.4073, 0.1806, 0.6654], ["Al", 0.2009, 0.9481, 0.8261], ["Hf", 0.4526, 0.743, 0.8116], ["O", 0.9225, 0.9216, 0.7193], ["O", 0.1222, 0.6552, 0.9795], ["O", 0.9769, 0.4783, 0.4823], ["O", 0.6342, 0.6217, 0.4478], ["O", 0.0471, 0.4527, 0.8924], ["O", 0.4958, 0.8096, 0.9519], ["Hf", 0.7924, 0.6408, 0.6], ["O", 0.5589, 0.7973, 0.5272], ["Al", 0.2245, 0.8106, 0.6475], ["Al", 0.6119, 0.92, 0.6362], ["O", 0.4235, 0.3321, 0.7955], ["O", 0.3644, 0.0415, 0.5446], ["Hf", 0.889, 0.5649, 0.8959], ["O", 0.8698, 0.9806, 0.8729], ["Al", 0.4231, 0.4253, 0.9291], ["O", 0.2127, 0.906, 0.8838], ["O", 0.6243, 0.1265, 0.4431], ["O", 0.9537, 0.1553, 0.5663], ["Hf", 0.3967, 0.3024, 0.6215], ["Hf", 0.3734, 0.936, 0.9103], ["Al", 0.831, 0.8555, 0.679], ["O", 0.2473, 0.097, 0.8108], ["O", 0.5073, 0.1161, 0.8079], ["O", 0.3459, 0.8943, 0.8148], ["O", 0.9901, 0.7215, 0.8972], ["O", 0.943, 0.1348, 0.6991], ["O", 0.4034, 0.5524, 0.5756], ["O", 0.9751, 0.259, 0.9463], ["O", 0.3261, 0.4014, 0.667], ["O", 0.0413, 0.7186, 0.757], ["O", 0.1266, 0.7834, 0.6047], ["Al", 0.8474, 0.0913, 0.7426], ["Hf", 0.2185, 0.4767, 0.8707], ["O", 0.6661, 0.5399, 0.6722], ["O", 0.0732, 0.8473, 0.8308], ["Hf", 0.0012, 0.5371, 0.745], ["O", 0.4049, 0.5691, 0.8105], ["O", 0.124, 0.1065, 0.4476], ["O", 0.9093, 0.6213, 0.5579], ["O", 0.9498, 0.2254, 0.8507], ["O", 0.7275, 0.014, 0.517], ["O", 0.6378, 0.7666, 0.6186], ["Al", 0.0539, 0.9975, 0.6886], ["O", 0.8901, 0.8695, 0.5625], ["O", 0.2243, 0.6518, 0.8688], ["O", 0.6418, 0.6624, 0.9815], ["O", 0.9924, 0.9816, 0.6369], ["O", 0.2271, 0.231, 0.5825], ["Al", 0.9818, 0.8484, 0.6047], ["O", 0.7627, 0.7134, 0.9019], ["O", 0.8363, 0.4774, 0.6221], ["O", 0.3071, 0.9469, 0.6384], ["O", 0.8169, 0.2532, 0.7508], ["O", 0.1764, 0.5479, 0.7214], ["O", 0.1293, 0.6246, 0.442], ["O", 0.0052, 0.2679, 0.6338], ["O", 0.9736, 0.8481, 0.9672], ["O", 0.6046, 0.6746, 0.8417], ["O", 0.4569, 0.8021, 0.8749], ["Al", 0.687, 0.6289, 0.7146], ["Al", 0.2374, 0.5332, 0.6712], ["Hf", 0.7987, 0.1837, 0.5336], ["O", 0.6672, 0.4393, 0.8024], ["Hf", 0.7362, 0.6333, 0.8023], ["O", 0.3737, 0.0587, 0.7392], ["O", 0.1476, 0.9439, 0.7663], ["O", 0.7539, 0.9758, 0.6537], ["O", 0.9876, 0.3848, 0.7808], ["Al", 0.1402, 0.3434, 0.7929], ["O", 0.7887, 0.7828, 0.4822], ["Al", 0.318, 0.194, 0.5375], ["O", 0.3749, 0.3726, 0.8803], ["O", 0.9171, 0.0445, 0.7898], ["Hf", 0.2346, 0.6306, 0.5843]]}, "structure_after_r2scan": {"lattice_angstrom": [[11.106, 0.0, 0.0], [0.0, 11.106, 0.0], [0.0, 0.0, 31.91]], "sites_fractional": [["Si", 0.01, 0.0129, 0.4369], ["Ge", 0.2244, 0.2205, 0.4377], ["Si", 0.0149, 0.5199, 0.4385], ["Ge", 0.2232, 0.718, 0.4204], ["Si", 0.523, 0.0253, 0.4289], ["Ge", 0.7451, 0.2254, 0.4289], ["Si", 0.5366, 0.5091, 0.4417], ["Ge", 0.7328, 0.7353, 0.4344], ["Si", 0.1139, 0.3702, 0.3968], ["Ge", 0.3737, 0.1278, 0.391], ["Si", 0.1115, 0.8766, 0.3905], ["Ge", 0.3926, 0.6092, 0.3944], ["Si", 0.6258, 0.3743, 0.3935], ["Ge", 0.8836, 0.1143, 0.3876], ["Si", 0.6204, 0.8731, 0.3908], ["Ge", 0.8785, 0.6232, 0.393], ["Si", 0.0029, 0.2501, 0.3479], ["Ge", 0.2458, 0.9988, 0.3482], ["Si", 0.9974, 0.746, 0.3474], ["Ge", 0.2426, 0.4933, 0.3507], ["Si", 0.5016, 0.2525, 0.3487], ["Ge", 0.7459, 0.9947, 0.3466], ["Si", 0.5005, 0.7474, 0.3483], ["Ge", 0.7477, 0.4997, 0.3487], ["Si", 0.1223, 0.125, 0.3045], ["Ge", 0.3778, 0.375, 0.3045], ["Si", 0.1223, 0.625, 0.3045], ["Ge", 0.3778, 0.875, 0.3045], ["Si", 0.6223, 0.125, 0.3045], ["Ge", 0.8778, 0.375, 0.3045], ["Si", 0.6223, 0.625, 0.3045], ["Ge", 0.8778, 0.875, 0.3045], ["Si", 0.0027, 0.0, 0.261], ["Ge", 0.2472, 0.25, 0.261], ["Si", 0.0027, 0.5, 0.261], ["Ge", 0.2472, 0.75, 0.261], ["Si", 0.5027, 0.0, 0.261], ["Ge", 0.7472, 0.25, 0.261], ["Si", 0.5027, 0.5, 0.261], ["Ge", 0.7472, 0.75, 0.261], ["Si", 0.1223, 0.375, 0.2175], ["Ge", 0.3778, 0.125, 0.2175], ["Si", 0.1223, 0.875, 0.2175], ["Ge", 0.3778, 0.625, 0.2175], ["Si", 0.6223, 0.375, 0.2175], ["Ge", 0.8778, 0.125, 0.2175], ["Si", 0.6223, 0.875, 0.2175], ["Ge", 0.8778, 0.625, 0.2175], ["Si", 0.0027, 0.25, 0.174], ["Ge", 0.2472, 0.0, 0.174], ["Si", 0.0027, 0.75, 0.174], ["Ge", 0.2472, 0.5, 0.174], ["Si", 0.5027, 0.25, 0.174], ["Ge", 0.7472, 0.0, 0.174], ["Si", 0.5027, 0.75, 0.174], ["Ge", 0.7472, 0.5, 0.174], ["Si", 0.1223, 0.125, 0.1305], ["Ge", 0.3778, 0.375, 0.1305], ["Si", 0.1223, 0.625, 0.1305], ["Ge", 0.3778, 0.875, 0.1305], ["Si", 0.6223, 0.125, 0.1305], ["Ge", 0.8778, 0.375, 0.1305], ["Si", 0.6223, 0.625, 0.1305], ["Ge", 0.8778, 0.875, 0.1305], ["Si", 0.9987, 0.0002, 0.0879], ["Ge", 0.2435, 0.257, 0.0857], ["Si", 0.9997, 0.5011, 0.0857], ["Ge", 0.2532, 0.7461, 0.087], ["Si", 0.4972, 0.0032, 0.0889], ["Ge", 0.7523, 0.2496, 0.0856], ["Si", 0.5014, 0.5009, 0.0851], ["Ge", 0.7471, 0.7531, 0.0877], ["Si", 0.11, 0.3731, 0.0385], ["Ge", 0.3838, 0.1346, 0.0456], ["Si", 0.1247, 0.8756, 0.0484], ["Ge", 0.3804, 0.6272, 0.0379], ["Si", 0.6287, 0.3791, 0.0426], ["Ge", 0.8799, 0.1199, 0.0405], ["Si", 0.6143, 0.8774, 0.0465], ["Ge", 0.8855, 0.6398, 0.0437], ["Si", 0.0216, 0.2152, 0.995], ["Ge", 0.236, 0.0178, 0.0088], ["Si", 0.0297, 0.7482, 0.001], ["Ge", 0.2195, 0.523, 0.9968], ["Si", 0.5287, 0.2327, 0.0026], ["Ge", 0.7212, 0.0111, 0.0018], ["Si", 0.5265, 0.7439, 0.9985], ["Ge", 0.7401, 0.5323, 0.0021], ["O", 0.6214, 0.1307, 0.9856], ["O", 0.38, 0.0726, 0.8854], ["O", 0.6748, 0.024, 0.746], ["Al", 0.6204, 0.1623, 0.7751], ["Al", 0.2723, 0.5498, 0.7632], ["O", 0.4948, 0.4568, 0.4865], ["Al", 0.934, 0.2931, 0.901], ["Al", 0.9758, 0.4146, 0.6295], ["O", 0.7614, 0.2603, 0.6659], ["Al", 0.9828, 0.5156, 0.5351], ["O", 0.1112, 0.5084, 0.6276], ["Hf", 0.534, 0.4137, 0.5462], ["O", 0.2822, 0.6599, 0.6493], ["O", 0.6228, 0.5641, 0.5694], ["Al", 0.5951, 0.8952, 0.7273], ["Hf", 0.5401, 0.9637, 0.5274], ["O", 0.9432, 0.9663, 0.4778], ["O", 0.1735, 0.0579, 0.6993], ["Al", 0.87, 0.2771, 0.7066], ["O", 0.3285, 0.7806, 0.5755], ["O", 0.5446, 0.3578, 0.6207], ["O", 0.2967, 0.9419, 0.9659], ["O", 0.8519, 0.5305, 0.8322], ["Al", 0.8439, 0.0806, 0.8402], ["O", 0.868, 0.745, 0.641], ["Hf", 0.935, 0.8462, 0.7865], ["O", 0.8021, 0.3706, 0.884], ["O", 0.1349, 0.1267, 0.986], ["Al", 0.1547, 0.7781, 0.7425], ["Hf", 0.8043, 0.3354, 0.8198], ["Hf", 0.3467, 0.2037, 0.8423], ["O", 0.7427, 0.9344, 0.954], ["O", 0.1234, 0.5864, 0.5354], ["O", 0.8178, 0.5039, 0.9552], ["Al", 0.3419, 0.0199, 0.6846], ["Al", 0.1971, 0.0759, 0.7554], ["O", 0.1764, 0.3016, 0.843], ["O", 0.7144, 0.1341, 0.5921], ["Hf", 0.8474, 0.1187, 0.6294], ["O", 0.3857, 0.4603, 0.7366], ["O", 0.7838, 0.7762, 0.7997], ["O", 0.2653, 0.4652, 0.9447], ["Hf", 0.4967, 0.6962, 0.5761], ["O", 0.2676, 0.2461, 0.4895], ["Al", 0.8383, 0.8977, 0.511], ["Al", 0.6843, 0.3882, 0.646], ["O", 0.9997, 0.3875, 0.5681], ["O", 0.4592, 0.2969, 0.9652], ["O", 0.1235, 0.8312, 0.6918], ["O", 0.5139, 0.8534, 0.7719], ["O", 0.5407, 0.2501, 0.7368], ["O", 0.8097, 0.5704, 0.7439], ["O", 0.6766, 0.3215, 0.5385], ["Hf", 0.3723, 0.2836, 0.7281], ["O", 0.4209, 0.2736, 0.5584], ["O", 0.1451, 0.484, 0.7884], ["O", 0.4662, 0.9738, 0.4719], ["O", 0.4972, 0.9308, 0.6837], ["Al", 0.1108, 0.7435, 0.8763], ["Hf", 0.5629, 0.6776, 0.9064], ["O", 0.2846, 0.7101, 0.7622], ["Al", 0.3465, 0.935, 0.5877], ["Hf", 0.8515, 0.8416, 0.9182], ["Al", 0.4936, 0.4519, 0.7835], ["O", 0.5762, 0.5961, 0.758], ["O", 0.5072, 0.5222, 0.9196], ["O", 0.7169, 0.1687, 0.8233], ["Al", 0.0519, 0.2433, 0.5813], ["O", 0.9538, 0.4112, 0.6949], ["Al", 0.423, 0.979, 0.787], ["O", 0.6905, 0.7759, 0.7076], ["O", 0.1942, 0.2414, 0.7541], ["O", 0.8222, 0.2328, 0.4765], ["O", 0.5058, 0.9522, 0.5939], ["O", 0.3864, 0.1661, 0.6678], ["Al", 0.1838, 0.9288, 0.8272], ["Hf", 0.4314, 0.7246, 0.8122], ["O", 0.9029, 0.9101, 0.7207], ["O", 0.1204, 0.6451, 0.9812], ["O", 0.9553, 0.483, 0.482], ["O", 0.6282, 0.6187, 0.4485], ["O", 0.0251, 0.4301, 0.8985], ["O", 0.4887, 0.7962, 0.9518], ["Hf", 0.7658, 0.6194, 0.6058], ["O", 0.5435, 0.7924, 0.528], ["Al", 0.206, 0.7983, 0.6474], ["Al", 0.591, 0.9079, 0.6378], ["O", 0.4011, 0.316, 0.7957], ["O", 0.35, 0.0344, 0.5452], ["Hf", 0.8688, 0.5457, 0.8981], ["O", 0.8574, 0.955, 0.8717], ["Al", 0.4144, 0.4036, 0.9311], ["O", 0.1962, 0.8801, 0.8849], ["O", 0.6211, 0.1263, 0.4426], ["O", 0.9369, 0.1433, 0.5659], ["Hf", 0.3797, 0.2861, 0.6225], ["Hf", 0.3575, 0.916, 0.9101], ["Al", 0.8134, 0.8453, 0.6793], ["O", 0.2205, 0.0824, 0.8139], ["O", 0.4928, 0.1038, 0.8073], ["O", 0.3321, 0.8826, 0.8166], ["O", 0.9754, 0.6973, 0.8986], ["O", 0.9276, 0.1227, 0.7012], ["O", 0.3832, 0.5456, 0.5724], ["O", 0.9568, 0.2408, 0.9509], ["O", 0.3041, 0.3881, 0.6651], ["O", 0.0178, 0.7042, 0.7569], ["O", 0.1073, 0.7726, 0.6051], ["Al", 0.8301, 0.0684, 0.7427], ["Hf", 0.1984, 0.4503, 0.8816], ["O", 0.6628, 0.5339, 0.6684], ["O", 0.0588, 0.8226, 0.8313], ["Hf", 0.9929, 0.5193, 0.7459], ["O", 0.3837, 0.5513, 0.8082], ["O", 0.1199, 0.1012, 0.4485], ["O", 0.8845, 0.6114, 0.563], ["O", 0.931, 0.2054, 0.8551], ["O", 0.7127, 0.0099, 0.5175], ["O", 0.614, 0.755, 0.62], ["Al", 0.0359, 0.9838, 0.6897], ["O", 0.8821, 0.8738, 0.5617], ["O", 0.2015, 0.6197, 0.8687], ["O", 0.6315, 0.6476, 0.9829], ["O", 0.9711, 0.9664, 0.6388], ["O", 0.2092, 0.2193, 0.582], ["Al", 0.9616, 0.8345, 0.6047], ["O", 0.746, 0.6965, 0.9035], ["O", 0.8195, 0.452, 0.6215], ["O", 0.2887, 0.9351, 0.639], ["O", 0.7867, 0.2293, 0.7523], ["O", 0.1586, 0.5526, 0.7166], ["O", 0.1253, 0.6175, 0.4455], ["O", 0.9907, 0.2537, 0.6329], ["O", 0.97, 0.8335, 0.966], ["O", 0.5859, 0.6563, 0.8412], ["O", 0.4316, 0.7735, 0.876], ["Al", 0.6762, 0.6122, 0.7145], ["Al", 0.2203, 0.5231, 0.6681], ["Hf", 0.7823, 0.1786, 0.5343], ["O", 0.6464, 0.4176, 0.8037], ["Hf", 0.7188, 0.6109, 0.8021], ["O", 0.3544, 0.0418, 0.7416], ["O", 0.1302, 0.9251, 0.7677], ["O", 0.7332, 0.9639, 0.6545], ["O", 0.9616, 0.3598, 0.7821], ["Al", 0.1176, 0.328, 0.7934], ["O", 0.779, 0.779, 0.4836], ["Al", 0.3022, 0.1862, 0.5374], ["O", 0.3591, 0.3451, 0.8843], ["O", 0.9, 0.0283, 0.7909], ["Hf", 0.2149, 0.6234, 0.5824]]}, "definitions": "The barrier for holes is the channel's valence edge less the insulator's, and that for electrons is the insulator's conduction edge less the channel's. By our own rule, the glass's valence edge passes over one filled level for every 20 anions, which in oxides usually puts it 0.2 to 0.7 eV under the highest, and with nitrogen can put it further. Its conduction edge passes over up to as many empty levels that are spread over fewer than ten atoms.", "run_times": ["r²SCAN and HSE06 on the channel's crystal in our DFT code (8 atoms): 40 s on 16 vCPUs (AMD EPYC).", "melt, quench and vibrations of the glass with PET-MAD, 6 runs (108 atoms): 1,012 to 2,528 s each on 4 vCPUs (AMD EPYC, Intel Xeon).", "r²SCAN relaxation of the glass in our DFT code, 6 runs (108 atoms): 90 to 277 s each on 16 vCPUs (AMD EPYC, Intel Xeon).", "levels of the glass in our DFT code, once with HSE06 and twice with dielectric-dependent PBE0, 6 runs (108 atoms): 257 to 540 s each on 16 vCPUs (AMD EPYC, Intel Xeon).", "melt and quench of the insulator on the channel with PET-MAD, 10 runs (239 atoms): 541 to 3,159 s each on 16 vCPUs (AMD EPYC, Intel Xeon).", "r²SCAN relaxation of the stack in our DFT code, 10 runs (239 atoms): 146 to 323 s each on 16 vCPUs (AMD EPYC, Intel Xeon)."]}